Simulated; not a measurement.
{"formula": "Nb5GaB2", "space_group": "I4/mcm", "property": "plasma frequency and Fermi velocity", "method": {"name": "r²SCAN", "program": "The DFT code and BoltzTraP2 26.3.1", "known_error": "In our tests on 28 metals, its plasma frequencies missed the measured ones by 13% in the median and were mostly too high, most of all in the magnets Fe and FeSn, at 1.7 and 2.6 times the measured."}, "notes": ["BoltzTraP2 interpolated the bands from 288 irreducible k-points. The sums over the Fermi surface are at 300 K, without spin–orbit coupling. The plasma frequency is Drude's, unscreened. All electrons are taken to have one mean free path λ, which isn't calculated. Correlations that make electrons heavier are left out."], "values": {"plasma_frequency_eV": 2.65, "rms_fermi_velocity_1e5_m_per_s": 2.85, "resistivity_times_mean_free_path_1e-16_ohm_m2": 21.4, "lowest_plasma_frequency_eV": 2.26, "highest_plasma_frequency_eV": 2.82, "resistivity_times_mean_free_path_along_best_axis_1e-16_ohm_m2": 19.4, "resistivity_times_mean_free_path_along_worst_axis_1e-16_ohm_m2": 26.6}, "structure": {"cell": {"a": 6.282, "c": 11.769}, "sites": [["Nb", "4c", 0, 0, 0], ["Nb", "16l", 0.1707, 0.6707, 0.1339], ["Ga", "4a", 0, 0, 0.25], ["B", "8h", 0.387, 0.887, 0]], "relaxed_in": "r²SCAN", "starting_structure": "a calculated one from the Alexandria database"}, "ground_state": {"method": "r²SCAN", "program": "dft", "energy_above_hull_meV_per_atom": 18, "magnetic_order": "none"}, "notes_on_the_results": {"notes": ["The plasma frequency is 2.82 eV in the ab plane and 2.26 along c, with a root mean square of 2.65. On their own k-mesh, these sums have 0.48 states per eV and atom at the Fermi level.", "The resistivity times λ is 19.4 × 10⁻¹⁶ Ω m² in the ab plane and 26.6 along c, with a harmonic mean of 21.4."]}, "run_times": {"this_property": ["r²SCAN single point with band energies, 5 runs (16 atoms, 200 k-points): from 7 s (bands at 46 k-points) to 36 s (bands at 320 k-points) on 16 vCPUs (AMD EPYC), summing to 1.7 min.", "BoltzTraP2, band interpolation and Boltzmann transport, 3 runs (16 atoms, 9 bands): from 3 s (46 irreducible k-points) to 3 s (288 irreducible k-points) on 4 vCPUs (AMD EPYC), summing to 9 s.", "Together these used 28 vCPU-minutes."]}}